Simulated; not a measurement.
{"material": "amorphous SiO₂/largely crystalline HfO₂ with an oxide layer of 75% Be and 25% Ta", "family": "dipole layers between amorphous silica and largely crystalline hafnia", "design": {"dopant": "Be", "codopant": "Ta", "share": 25}, "added_cations_1e14_per_cm2": {"Be": 5.44, "Ta": 1.81}, "method": "Learned potentials made this structure. NEP89 quenched the two films, and PET-MAD relaxed them, and then, with every mass set to 25 u, melted the middle of the stack at 5000 K, held it at 3200 K for 4.5 ps, cooled it to 1400 K in 9 ps and then to 100 K, and relaxed it. r²SCAN at 500 eV (PAW, Γ point, dipole correction) then relaxed it for up to 12 steps, towards 0.12 eV/Å. Atoms tagged 0 stayed where the potentials put them, and those tagged 2 moved as one body. The undoped stacks' and crystalline oxides' values were calculated beforehand in the DFT code, with the same PAW files. A threshold shift is the vacuum step of a blank, which is the same stack with a layer of HfO₂, less this stack's.", "check_against_measurements": "This method missed its check: for six elements, differences between mean shifts were 0.32 V off, where 0.25 was allowed and predicting no change gives 0.44. That supports a large change's direction, and not its size. The other quantities are unchecked. No measured shift was compared for Be.", "limits": "There is no silicon channel, gate metal or fixed charge, and the layer was put at the interface by hand. The potentials have no explicit long-range electrostatics. PET-MAD's energies favour large dipoles more than r²SCAN's do, so it probably exaggerates differences between layers. The slab's free faces can set its gap. The melt's height is fixed by an assumed volume for each oxide, which the added thickness mostly repeats.", "note": "This is one small glass. Its step scatters from glass to glass by 0.6 to 1.2 V, depending on the layer, so only the mean of many is a prediction. A state's shares are as the DFT code divides it among the atoms, and another division would give other shares.", "zero_of_the_shifts": "The blank only adds HfO₂ to HfO₂, which should shift nothing, yet its vacuum step lies 0.26 ± 0.05 V from that of the stack with no layer, for an unknown cause. So the zero of these shifts is unsure by about that much, and those from the blank were mostly more negative than the measured ones.", "threshold_shift_of_all_cells_V": {"mean": 0.172, "standard_error": 0.075, "cells": 128, "mean_from_the_stack_with_no_layer": 0.437}, "r2SCAN": {"vacuum_step_hafnia_less_silica_eV": -0.795, "slab_gap_eV": 3.966, "highest_filled_state_shares": {"O": 0.95, "Si": 0.0, "Hf": 0.05, "Be": 0.0, "Ta": 0.0}, "lowest_empty_state_shares": {"O": 0.35, "Si": 0.01, "Hf": 0.21, "Be": 0.01, "Ta": 0.41}, "threshold_shift_V": -0.496, "largest_force_left_eV_per_angstrom": 0.092, "dopants": {"Be": {"effective_coordination_number": 3.27, "oxygen_bond_angstrom": 1.58, "share_of_its_oxygens_on_Si": 0.43, "share_of_its_oxygens_on_Hf": 0.79}, "Ta": {"effective_coordination_number": 4.73, "oxygen_bond_angstrom": 1.901, "share_of_its_oxygens_on_Si": 0.44, "share_of_its_oxygens_on_Hf": 0.56}}, "Si_O_Si_bridges": 40, "oxygens_on_one_Si": 16, "O_O_bonds": 0}, "structure_from_the_learned_potentials": {"cell_angstrom": [10.5, 10.5, 28.0], "elements": "O Si O Si O O O Si Si Si Si O O O O O O O Si O O O O O O O O Si Si O O O Si Si Si Si O O O O O Si O Si Si O O Si O O O Si Si Si O O Si O O O O O O O O O O Si Si O O Si O O O Hf Hf O O O O Hf Hf O O Hf O O O Hf Hf O Hf O O O O O O Hf Hf Hf O Hf Hf O O O O O O O O O Hf Hf Hf O O O O Hf Hf O O O Hf O O Hf O Hf Hf O Hf O O O O Hf O O O O Be Be Be O O O O O Ta O Ta O Be O O O Be O Be", "tags": "0001110010001000011100110010001011000011000011100001111111001111101111101221112211222212211111211122221112111111111222212222221111212121221222221111111111111111111", "positions_angstrom": [[5.39, 8.342, 5.685], [2.246, 3.444, 5.769], [2.34, 6.485, 7.753], [3.581, 8.841, 10.801], [9.057, 5.215, 10.516], [6.299, 9.3, 17.049], [1.194, 2.421, 5.051], [0.856, 8.887, 6.268], [7.799, 4.37, 9.964], [4.861, 2.137, 6.384], [2.404, 6.354, 6.124], [0.125, 1.775, 7.376], [9.484, 9.531, 10.322], [1.341, 10.381, 5.83], [5.27, 7.155, 8.001], [6.27, 3.005, 6.396], [5.158, 4.375, 8.244], [3.416, 3.894, 10.04], [2.01, 1.077, 10.917], [3.939, 4.222, 18.048], [3.773, 2.955, 5.476], [7.704, 4.504, 8.279], [8.976, 10.272, 12.846], [5.299, 5.909, 13.36], [3.962, 6.274, 5.755], [1.108, 8.76, 7.865], [2.545, 8.053, 9.862], [6.443, 4.4, 7.248], [5.823, 9.786, 6.299], [7.312, 9.922, 5.71], [7.182, 0.269, 9.843], [1.628, 7.661, 5.529], [6.476, 4.855, 12.763], [6.89, 1.695, 10.487], [0.986, 2.712, 8.356], [5.941, 8.342, 8.856], [6.418, 5.698, 6.256], [5.719, 9.681, 7.928], [3.16, 10.429, 10.814], [0.329, 8.502, 12.35], [4.353, 1.982, 7.935], [0.433, 1.247, 5.873], [5.031, 0.62, 5.825], [8.786, 10.09, 6.263], [10.118, 9.808, 11.782], [5.084, 8.588, 10.228], [3.36, 8.148, 12.244], [1.553, 7.498, 8.767], [9.752, 8.802, 6.0], [9.444, 0.815, 5.411], [1.853, 4.984, 5.434], [2.548, 3.895, 11.426], [0.086, 5.139, 10.024], [8.318, 5.903, 17.327], [0.681, 0.504, 11.61], [2.467, 2.331, 11.849], [9.873, 1.373, 16.044], [5.47, 2.356, 10.139], [0.121, 3.906, 9.004], [8.699, 10.322, 7.878], [7.523, 8.262, 9.163], [6.638, 4.793, 11.11], [5.986, 3.46, 13.439], [0.397, 6.616, 9.457], [1.652, 1.735, 9.472], [2.088, 3.343, 7.368], [1.143, 4.662, 11.139], [8.271, 9.721, 9.296], [4.522, 3.145, 9.09], [8.041, 2.772, 10.122], [6.959, 1.412, 12.048], [5.295, 6.881, 6.399], [0.567, 0.922, 15.105], [7.855, 0.578, 22.944], [7.527, 9.328, 21.131], [2.586, 4.21, 16.464], [4.95, 9.246, 18.645], [0.977, 7.61, 19.332], [10.296, 0.583, 22.894], [4.998, 9.334, 20.935], [2.705, 6.219, 14.669], [1.788, 7.653, 13.325], [1.165, 4.078, 21.42], [2.604, 4.077, 22.946], [5.045, 7.582, 22.893], [9.001, 5.828, 22.52], [9.009, 4.623, 18.117], [7.855, 4.078, 22.949], [2.278, 2.328, 21.132], [7.737, 0.196, 17.618], [5.228, 5.861, 18.766], [2.082, 2.281, 16.906], [9.758, 4.406, 14.465], [6.229, 0.429, 19.114], [2.605, 0.577, 22.946], [6.218, 4.154, 19.359], [8.712, 5.704, 15.709], [1.192, 0.497, 19.318], [7.527, 2.329, 21.133], [3.75, 5.827, 22.521], [3.75, 9.326, 22.52], [6.415, 4.079, 21.421], [1.184, 3.988, 14.899], [0.285, 5.83, 18.752], [0.07, 9.378, 18.67], [2.277, 9.328, 21.132], [3.856, 1.332, 18.827], [6.061, 7.663, 19.343], [7.882, 5.378, 13.437], [1.21, 4.023, 19.234], [9.88, 0.714, 17.514], [5.386, 2.31, 16.585], [7.61, 2.224, 17.978], [4.652, 7.676, 15.518], [5.539, 2.434, 18.605], [1.164, 0.578, 21.421], [9.001, 2.328, 22.522], [10.296, 4.083, 22.89], [10.25, 2.335, 20.936], [6.72, 5.975, 17.374], [7.856, 7.578, 22.946], [1.165, 7.578, 21.418], [9.0, 9.328, 22.52], [2.605, 7.576, 22.944], [10.249, 9.337, 20.934], [10.248, 5.837, 20.935], [2.27, 0.178, 15.838], [9.338, 7.011, 17.892], [8.631, 9.417, 18.696], [2.78, 7.722, 16.516], [2.277, 5.826, 21.132], [2.131, 2.166, 18.892], [6.414, 7.578, 21.42], [1.639, 5.915, 17.156], [6.414, 0.577, 21.42], [2.217, 8.944, 14.736], [7.528, 5.827, 21.134], [10.296, 7.583, 22.891], [8.448, 0.697, 15.524], [3.75, 2.327, 22.522], [5.0, 2.334, 20.938], [5.045, 4.082, 22.893], [5.046, 0.579, 22.892], [4.998, 5.836, 20.936], [3.915, 5.236, 13.924], [6.045, 8.262, 15.948], [1.712, 5.095, 13.919], [3.87, 7.327, 18.173], [2.949, 4.723, 12.761], [1.166, 9.039, 17.0], [3.588, 9.664, 17.108], [4.047, 4.106, 15.08], [7.976, 1.176, 13.59], [0.403, 5.896, 13.537], [5.009, 2.329, 14.798], [6.261, 0.955, 14.402], [5.487, 7.098, 14.359], [8.993, 2.747, 13.584], [9.556, 2.99, 16.215], [6.91, 7.583, 14.794], [8.705, 3.198, 17.576], [3.51, 1.247, 14.666], [7.822, 6.414, 14.608]]}, "structure_after_r2SCAN": {"cell_angstrom": [10.5, 10.5, 28.0], "elements": "O Si O Si O O O Si Si Si Si O O O O O O O Si O O O O O O O O Si Si O O O Si Si Si Si O O O O O Si O Si Si O O Si O O O Si Si Si O O Si O O O O O O O O O O Si Si O O Si O O O Hf Hf O O O O Hf Hf O O Hf O O O Hf Hf O Hf O O O O O O Hf Hf Hf O Hf Hf O O O O O O O O O Hf Hf Hf O O O O Hf Hf O O O Hf O O Hf O Hf Hf O Hf O O O O Hf O O O O Be Be Be O O O O O Ta O Ta O Be O O O Be O Be", "tags": "0001110010001000011100110010001011000011000011100001111111001111101111101221112211222212211111211122221112111111111222212222221111212121221222221111111111111111111", "positions_angstrom": [[5.39, 8.342, 5.685], [2.246, 3.444, 5.769], [2.34, 6.485, 7.753], [3.606, 8.85, 10.78], [9.133, 5.187, 10.533], [6.721, 9.37, 17.009], [1.194, 2.421, 5.051], [0.856, 8.887, 6.268], [7.892, 4.341, 9.944], [4.861, 2.137, 6.384], [2.404, 6.354, 6.124], [0.125, 1.775, 7.376], [9.561, 9.401, 10.291], [1.341, 10.381, 5.83], [5.27, 7.155, 8.001], [6.27, 3.005, 6.396], [5.158, 4.375, 8.244], [3.501, 3.841, 10.056], [2.035, 1.086, 10.895], [4.431, 4.393, 17.952], [3.773, 2.955, 5.476], [7.704, 4.504, 8.279], [9.082, 10.178, 12.81], [5.586, 5.923, 13.366], [3.962, 6.274, 5.755], [1.108, 8.76, 7.865], [2.559, 8.066, 9.848], [6.443, 4.4, 7.248], [5.823, 9.786, 6.299], [7.312, 9.922, 5.71], [7.269, 0.216, 9.909], [1.628, 7.661, 5.529], [6.754, 4.865, 12.781], [7.021, 1.684, 10.478], [0.986, 2.712, 8.356], [5.941, 8.342, 8.856], [6.418, 5.698, 6.256], [5.719, 9.681, 7.928], [3.181, 10.435, 10.795], [0.553, 8.527, 12.347], [4.353, 1.982, 7.935], [0.433, 1.247, 5.873], [5.031, 0.62, 5.825], [8.786, 10.09, 6.263], [10.224, 9.738, 11.737], [5.108, 8.599, 10.22], [3.482, 8.149, 12.221], [1.553, 7.498, 8.767], [9.752, 8.802, 6.0], [9.444, 0.815, 5.411], [1.853, 4.984, 5.434], [2.652, 3.876, 11.444], [0.162, 5.12, 10.051], [8.79, 6.016, 17.274], [0.677, 0.518, 11.522], [2.494, 2.314, 11.857], [10.247, 1.447, 15.997], [5.593, 2.328, 10.103], [0.121, 3.906, 9.004], [8.699, 10.322, 7.878], [7.53, 8.24, 9.132], [6.774, 4.747, 11.127], [6.344, 3.465, 13.488], [0.429, 6.602, 9.476], [1.692, 1.751, 9.452], [2.088, 3.343, 7.368], [1.241, 4.637, 11.143], [8.324, 9.669, 9.3], [4.594, 3.114, 9.099], [8.159, 2.741, 10.024], [7.195, 1.504, 12.045], [5.295, 6.881, 6.399], [0.957, 1.001, 15.08], [8.38, 0.7, 22.927], [8.052, 9.45, 21.113], [2.991, 4.318, 16.45], [5.411, 9.332, 18.638], [1.448, 7.731, 19.314], [10.821, 0.705, 22.876], [5.524, 9.456, 20.917], [3.051, 6.25, 14.617], [1.996, 7.714, 13.407], [1.69, 4.2, 21.402], [3.129, 4.199, 22.929], [5.571, 7.704, 22.875], [9.526, 5.95, 22.502], [9.474, 4.722, 18.051], [8.38, 4.2, 22.931], [2.803, 2.45, 21.114], [8.144, 0.283, 17.582], [5.717, 5.98, 18.75], [2.507, 2.385, 16.898], [10.093, 4.412, 14.433], [6.674, 0.537, 19.082], [3.13, 0.699, 22.928], [6.695, 4.278, 19.338], [9.129, 5.801, 15.649], [1.649, 0.595, 19.298], [8.052, 2.451, 21.115], [4.275, 5.949, 22.503], [4.276, 9.448, 22.502], [6.94, 4.201, 21.403], [1.509, 4.076, 14.934], [0.744, 5.958, 18.746], [0.492, 9.498, 18.685], [2.802, 9.45, 21.114], [4.286, 1.513, 18.849], [6.561, 7.776, 19.326], [8.173, 5.393, 13.412], [1.71, 4.168, 19.205], [10.293, 0.852, 17.495], [5.73, 2.347, 16.576], [8.008, 2.338, 17.914], [5.027, 7.728, 15.54], [5.983, 2.565, 18.588], [1.689, 0.7, 21.403], [9.526, 2.45, 22.504], [10.821, 4.205, 22.872], [10.775, 2.457, 20.918], [7.193, 6.103, 17.346], [8.381, 7.7, 22.928], [1.69, 7.7, 21.4], [9.526, 9.45, 22.503], [3.13, 7.698, 22.926], [10.774, 9.459, 20.916], [10.774, 5.959, 20.917], [2.643, 0.261, 15.862], [9.813, 7.121, 17.84], [9.054, 9.519, 18.66], [3.193, 7.841, 16.574], [2.802, 5.948, 21.114], [2.542, 2.282, 18.883], [6.94, 7.7, 21.402], [2.094, 6.054, 17.153], [6.939, 0.699, 21.402], [2.568, 8.999, 14.775], [8.053, 5.949, 21.116], [10.821, 7.705, 22.873], [8.841, 0.734, 15.489], [4.275, 2.449, 22.504], [5.525, 2.456, 20.92], [5.57, 4.204, 22.875], [5.571, 0.702, 22.874], [5.524, 5.959, 20.918], [4.189, 5.255, 13.867], [6.439, 8.325, 15.911], [2.021, 5.16, 13.929], [4.339, 7.465, 18.209], [3.172, 4.705, 12.728], [1.576, 9.16, 17.02], [3.997, 9.785, 17.137], [4.359, 4.109, 15.011], [8.258, 1.191, 13.559], [0.711, 5.953, 13.54], [5.338, 2.337, 14.801], [6.597, 0.943, 14.428], [5.821, 7.113, 14.37], [9.326, 2.742, 13.545], [9.891, 3.061, 16.144], [7.256, 7.612, 14.744], [9.112, 3.303, 17.527], [3.869, 1.232, 14.609], [8.188, 6.459, 14.554]]}, "run_times": ["melt and quench of 2 cells with the learned potential PET-MAD, 64 runs (163 atoms): 3,108 to 7,064 s each on 4 vCPUs (AMD EPYC).", "r²SCAN relaxation, 128 runs (163 atoms): 104 to 1,560 s each on 16 vCPUs (AMD EPYC, Intel Xeon).", "HSE06 single point, 4 runs (163 atoms): 369 to 661 s each on 16 vCPUs (AMD EPYC, Intel Xeon)."]}